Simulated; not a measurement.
{"series": "Ions by the loss of X from Si(nPr)X3, in the gas", "what_changes": "the ligand X", "about": "These values are gathered from the members' own records, and the series may have further members that aren't given here. A pair of members is compared in the methods that have both. The methods disagree on it if two put it in opposite orders, each by more than any stated margin, and it's otherwise too close to tell if one is within that margin. Signs are counted likewise. A percentage is null where the mean size is within the margin. Agreement between methods doesn't show that they're right.", "quantities": [{"quantity": "the threshold at 0 K of dissociative attachment, with the electron on what is lost, in eV", "methods_and_checks": ["A threshold is the least energy that an electron has to bring for the parts at rest, with no barrier or resonance calculated, and a negative one means that the step gives out energy. Single points in PySCF, in a triple-zeta basis with diffuse functions (quadruple zeta for CCSD(T)), on ωB97X-D3(BJ) structures, with a shared spin–orbit shift and, unless the value is vertical, zero-point energy. A member may never have been made. Each ion has the lowest form that any start reached. Other isomers weren't searched for, and may lie lower. Thresholds of attachment aren't checked against measurements."], "members": [{"member": "e⁻ + SiH3(nPr) → SiH2(nPr) + H⁻ (X = H)", "ωB97M-V": 3.2, "PBE0-D3(BJ)": 3.14, "r²SCAN-D4": 3.05, "B2GP-PLYP-D3(BJ)": 3.33, "CCSD(T)": 3.21}, {"member": "e⁻ + SiMe3(nPr) → SiMe2(nPr) + CH3⁻ (X = Me)", "ωB97M-V": 3.99, "PBE0-D3(BJ)": 3.87, "r²SCAN-D4": 3.76, "B2GP-PLYP-D3(BJ)": 3.92, "CCSD(T)": 3.9}, {"member": "e⁻ + Si(nPr)F3 → Si(nPr)F2 + F⁻ (X = F)", "ωB97M-V": 3.74, "PBE0-D3(BJ)": 3.56, "r²SCAN-D4": 3.6, "B2GP-PLYP-D3(BJ)": 3.64, "CCSD(T)": 3.77}, {"member": "e⁻ + Si(nPr)Cl3 → Si(nPr)Cl2 + Cl⁻ (X = Cl)", "ωB97M-V": 1.3, "PBE0-D3(BJ)": 1.17, "r²SCAN-D4": 1.11, "B2GP-PLYP-D3(BJ)": 1.22, "CCSD(T)": 1.28}, {"member": "e⁻ + Si(nPr)(OMe)3 → Si(nPr)(OMe)2 + OCH3⁻ (X = OMe, methoxo)", "ωB97M-V": 3.8, "PBE0-D3(BJ)": 3.56, "r²SCAN-D4": 3.49, "B2GP-PLYP-D3(BJ)": 3.73, "CCSD(T)": 3.79}], "agreement": {"margin": 0.05, "all methods": {"on_each_member's_sign": {"agree": 5, "disagree": 0}, "on_each_pair's_order": {"agree": 9, "disagree": 1}}, "PBE0-D3(BJ) against ωB97M-V": {"on_each_member's_sign": {"agree": 5, "disagree": 0}, "on_each_pair's_order": {"agree": 9, "disagree": 0, "too_close_to_tell": 1}, "mean_difference": -0.146, "mean_absolute_difference_as_percent_of_the_mean_size": 4.6, "mean_absolute_difference_in_changes_between_members_as_percent_of_their_mean_size": 7.0}, "r²SCAN-D4 against ωB97M-V": {"on_each_member's_sign": {"agree": 5, "disagree": 0}, "on_each_pair's_order": {"agree": 9, "disagree": 1}, "mean_difference": -0.204, "mean_absolute_difference_as_percent_of_the_mean_size": 6.4, "mean_absolute_difference_in_changes_between_members_as_percent_of_their_mean_size": 7.0}, "B2GP-PLYP-D3(BJ) against ωB97M-V": {"on_each_member's_sign": {"agree": 5, "disagree": 0}, "on_each_pair's_order": {"agree": 10, "disagree": 0}, "mean_difference": -0.038, "mean_absolute_difference_as_percent_of_the_mean_size": 2.8, "mean_absolute_difference_in_changes_between_members_as_percent_of_their_mean_size": 7.9}, "CCSD(T) against ωB97M-V": {"on_each_member's_sign": {"agree": 5, "disagree": 0}, "on_each_pair's_order": {"agree": 9, "disagree": 0, "too_close_to_tell": 1}, "mean_difference": -0.016, "mean_absolute_difference_as_percent_of_the_mean_size": 1.0, "mean_absolute_difference_in_changes_between_members_as_percent_of_their_mean_size": 4.5}}}, {"quantity": "the threshold at 0 K of dissociative ionisation, in eV", "methods_and_checks": ["A threshold is the least energy that an electron has to bring for the parts at rest, with no barrier or resonance calculated, and a negative one means that the step gives out energy. Single points in PySCF, in a triple-zeta basis with diffuse functions (quadruple zeta for CCSD(T)), on ωB97X-D3(BJ) structures, with a shared spin–orbit shift and, unless the value is vertical, zero-point energy. A member may never have been made. Each ion has the lowest form that any start reached. Other isomers weren't searched for, and may lie lower. The check that follows covers only the members that are marked as within it. On 16 measured thresholds of dissociative ionisation (of halomethanes, three hydrides and three carbonyls), ωB97M-V is off by a mean of 0.25 eV (2.1%), which passes the limit of 3% that was set beforehand, as do its trends."], "members": [{"member": "e⁻ + SiH3(nPr) → SiH2(nPr)⁺ + H + 2 e⁻ (X = H)", "ωB97M-V": 10.74, "PBE0-D3(BJ)": 10.67, "r²SCAN-D4": 10.78, "B2GP-PLYP-D3(BJ)": 10.75, "CCSD(T)": 10.88}, {"member": "e⁻ + SiMe3(nPr) → SiMe2(nPr)⁺ + CH3 + 2 e⁻ (X = Me)", "ωB97M-V": 9.88, "PBE0-D3(BJ)": 9.82, "r²SCAN-D4": 9.73, "B2GP-PLYP-D3(BJ)": 9.85, "CCSD(T)": 10.02}, {"member": "e⁻ + Si(nPr)F3 → Si(nPr)F2⁺ + F + 2 e⁻ (X = F)", "ωB97M-V": 14.08, "PBE0-D3(BJ)": 13.95, "r²SCAN-D4": 14.11, "B2GP-PLYP-D3(BJ)": 14.17, "CCSD(T)": 14.28}, {"member": "e⁻ + Si(nPr)Cl3 → Si(nPr)Cl2⁺ + Cl + 2 e⁻ (X = Cl)", "ωB97M-V": 11.76, "PBE0-D3(BJ)": 11.73, "r²SCAN-D4": 11.77, "B2GP-PLYP-D3(BJ)": 11.73, "CCSD(T)": 11.83}, {"member": "e⁻ + Si(nPr)(OMe)3 → Si(nPr)(OMe)2⁺ + OCH3 + 2 e⁻ (X = OMe, methoxo)", "ωB97M-V": 10.89, "PBE0-D3(BJ)": 10.75, "r²SCAN-D4": 10.76, "B2GP-PLYP-D3(BJ)": 10.93, "CCSD(T)": 11.09}], "agreement": {"margin": 0.05, "all methods": {"on_each_member's_sign": {"agree": 5, "disagree": 0}, "on_each_pair's_order": {"agree": 9, "disagree": 0, "too_close_to_tell": 1}}, "PBE0-D3(BJ) against ωB97M-V": {"on_each_member's_sign": {"agree": 5, "disagree": 0}, "on_each_pair's_order": {"agree": 10, "disagree": 0}, "mean_difference": -0.086, "mean_absolute_difference_as_percent_of_the_mean_size": 0.7, "mean_absolute_difference_in_changes_between_members_as_percent_of_their_mean_size": 3.1}, "r²SCAN-D4 against ωB97M-V": {"on_each_member's_sign": {"agree": 5, "disagree": 0}, "on_each_pair's_order": {"agree": 9, "disagree": 0, "too_close_to_tell": 1}, "mean_difference": -0.04, "mean_absolute_difference_as_percent_of_the_mean_size": 0.6, "mean_absolute_difference_in_changes_between_members_as_percent_of_their_mean_size": 5.7}, "B2GP-PLYP-D3(BJ) against ωB97M-V": {"on_each_member's_sign": {"agree": 5, "disagree": 0}, "on_each_pair's_order": {"agree": 10, "disagree": 0}, "mean_difference": 0.016, "mean_absolute_difference_as_percent_of_the_mean_size": 0.3, "mean_absolute_difference_in_changes_between_members_as_percent_of_their_mean_size": 3.3}, "CCSD(T) against ωB97M-V": {"on_each_member's_sign": {"agree": 5, "disagree": 0}, "on_each_pair's_order": {"agree": 10, "disagree": 0}, "mean_difference": 0.15, "mean_absolute_difference_as_percent_of_the_mean_size": 1.3, "mean_absolute_difference_in_changes_between_members_as_percent_of_their_mean_size": 3.4}}}, {"quantity": "the threshold at 0 K of dissociative attachment, with the electron on what remains, in eV", "methods_and_checks": ["A threshold is the least energy that an electron has to bring for the parts at rest, with no barrier or resonance calculated, and a negative one means that the step gives out energy. Single points in PySCF, in a triple-zeta basis with diffuse functions (quadruple zeta for CCSD(T)), on ωB97X-D3(BJ) structures, with a shared spin–orbit shift and, unless the value is vertical, zero-point energy. A member may never have been made. Each ion has the lowest form that any start reached. Other isomers weren't searched for, and may lie lower. Thresholds of attachment aren't checked against measurements."], "members": [{"member": "e⁻ + SiH3(nPr) → SiH2(nPr)⁻ + H (X = H)", "ωB97M-V": 2.66, "PBE0-D3(BJ)": 2.6, "r²SCAN-D4": 2.64, "B2GP-PLYP-D3(BJ)": 2.74, "CCSD(T)": 2.68}, {"member": "e⁻ + SiMe3(nPr) → SiMe2(nPr)⁻ + CH3 (X = Me)", "ωB97M-V": 3.02, "PBE0-D3(BJ)": 3.0, "r²SCAN-D4": 2.85, "B2GP-PLYP-D3(BJ)": 3.0, "CCSD(T)": 2.94}, {"member": "e⁻ + Si(nPr)F3 → Si(nPr)F2⁻ + F (X = F)", "ωB97M-V": 5.31, "PBE0-D3(BJ)": 5.27, "r²SCAN-D4": 5.45, "B2GP-PLYP-D3(BJ)": 5.44, "CCSD(T)": 5.44}, {"member": "e⁻ + Si(nPr)Cl3 → Si(nPr)Cl2⁻ + Cl (X = Cl)", "ωB97M-V": 2.57, "PBE0-D3(BJ)": 2.62, "r²SCAN-D4": 2.68, "B2GP-PLYP-D3(BJ)": 2.6, "CCSD(T)": 2.56}, {"member": "e⁻ + Si(nPr)(OMe)3 → Si(nPr)(OMe)2⁻ + OCH3 (X = OMe, methoxo)", "ωB97M-V": 3.97, "PBE0-D3(BJ)": 3.86, "r²SCAN-D4": 3.87, "B2GP-PLYP-D3(BJ)": 4.14, "CCSD(T)": 4.09}], "agreement": {"margin": 0.05, "all methods": {"on_each_member's_sign": {"agree": 5, "disagree": 0}, "on_each_pair's_order": {"agree": 9, "disagree": 0, "too_close_to_tell": 1}}, "PBE0-D3(BJ) against ωB97M-V": {"on_each_member's_sign": {"agree": 5, "disagree": 0}, "on_each_pair's_order": {"agree": 9, "disagree": 0, "too_close_to_tell": 1}, "mean_difference": -0.036, "mean_absolute_difference_as_percent_of_the_mean_size": 1.6, "mean_absolute_difference_in_changes_between_members_as_percent_of_their_mean_size": 5.3}, "r²SCAN-D4 against ωB97M-V": {"on_each_member's_sign": {"agree": 5, "disagree": 0}, "on_each_pair's_order": {"agree": 9, "disagree": 0, "too_close_to_tell": 1}, "mean_difference": -0.008, "mean_absolute_difference_as_percent_of_the_mean_size": 3.1, "mean_absolute_difference_in_changes_between_members_as_percent_of_their_mean_size": 12.2}, "B2GP-PLYP-D3(BJ) against ωB97M-V": {"on_each_member's_sign": {"agree": 5, "disagree": 0}, "on_each_pair's_order": {"agree": 10, "disagree": 0}, "mean_difference": 0.078, "mean_absolute_difference_as_percent_of_the_mean_size": 2.5, "mean_absolute_difference_in_changes_between_members_as_percent_of_their_mean_size": 7.1}, "CCSD(T) against ωB97M-V": {"on_each_member's_sign": {"agree": 5, "disagree": 0}, "on_each_pair's_order": {"agree": 10, "disagree": 0}, "mean_difference": 0.036, "mean_absolute_difference_as_percent_of_the_mean_size": 2.1, "mean_absolute_difference_in_changes_between_members_as_percent_of_their_mean_size": 8.1}}}]}